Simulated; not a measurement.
{"material": "amorphous HfSiO₄", "defect": "V in place of Hf", "method": "These results are calculated by density functional theory, in the hybrid HSE06 unless a key names another functional. The film is modelled by 6 periodic cells, with no surface, which were chosen from 8 for a low energy, a wide gap and few dangling bonds. First the learned potential PET-MAD-S 1.6 quenched them from the melt at about 70 K/ps, with springs to keep hot anions from pairing. r²SCAN then aged each by keeping whichever of over 100 local disturbances lowered it, and r²SCAN+rVV10 relaxed it to zero stress. Plain r²SCAN then relaxed its atoms once more. Each site is a random Hf atom of a cell. The film only relaxes about the defect, and isn't melted or annealed with it, so an impurity that was there during growth may be bonded otherwise. Our plane-wave PAW DFT code relaxed each charge at fixed volume and spin, first in r²SCAN (500 eV) from distorted starts and from the neighbouring charges' structures, and then in HSE06 (450 eV) from the best of those, at Γ. Spin–orbit coupling and zero-point motion are left out. Charged cells have Kumagai and Oba's correction, and vertical levels that of Gake et al., both in our own code, with the film's dielectric constants from perturbation theory in r²SCAN, at Γ in one to three of its cells.", "known_error": "In our tests, mostly on vacancies, H and main-group guests in oxides and nitrides, a site's thermodynamic level in HSE06 moved by 0.05 eV in VASP at the same structures (root mean square), by 0.2 in a cell four times as large, and by 0.2 with 60% more starts, which moved a mean of six sites by 0.1. Most hardly moved, and a few by 1 eV or more. Those starts moved HSE06's vertical levels by 0.4 eV, and formation energies in both HSE06 and r²SCAN by 0.2, apart from two sites in Si₃N₄. Where we compared them, HSE06's gaps of such cells lay from about 1.5 eV under measured ones (SiO₂ and AlN) to about 1 over (Nb₂O₅), so whether a level near an edge is in a real film's gap isn't settled.", "check_against_measurements": "In HSE06, eleven vertical levels in amorphous oxides were 0.9 eV from measured absorption, photoemission and detrapping energies (root mean square), which misses our bar of 0.6, though an absorption also has the attraction that these leave out. The error in a change was 1.2 eV, against 2.1 for predicting none. HSE06's thermodynamic levels in two silicate glasses failed against redox potentials in melts: under 80% of pairs were in order, and changes were worse than predicting none. A melt compensates each charge and these cells don't, and the errors follow the defect's charge, by about 1 eV for each unit.", "definitions": "A level is the Fermi level at which two relaxed charges are equal in energy, whatever barrier lies between them. A vertical level keeps the atoms of its first charge, and has no attraction between electron and hole. Each method's edges are its own highest filled and lowest empty levels of the same cell with nothing added. They can be tail states, and they and the film's own traps can lie on the miscoordinated atoms that a fast quench leaves. U is the level at which a charge gains an electron less that at which it loses one. It is given only at sites where every carrier is on or beside the defect, and the spin on the V changes in both steps with no bond between anions made or broken, so its mean needn't be the difference of the mean levels. A carrier counts as spread if under about half of it lies in a sphere of 15 atoms' volume. So small a cell can't hold a shallow, hydrogen-like state. A state with no unpaired electron is spin-restricted. Each method has its own state of each charge, which is the lowest that it found, except that one with a spread carrier has to be 0.7 eV lower to count, and one with a carrier trapped elsewhere 0.5 eV. Charges that weren't tried can be lower, as the film itself can trap further carriers. A bond is any contact within 0.45 Å of the covalent radii's sum that no third atom bridges at over 80°. Formation energies have the Fermi level at the method's own valence edge, and exchange atoms with bcc V and hcp Hf. They leave out what the glass itself gained, where undoing the defect shows a gain. If the V held all the change, its formal valence would be the charge plus 4. An atom's spin or share is that in its Voronoi cell.", "charges_tried": ["+1", "0", "−1", "−2"], "site": "3 of 6", "place_angstrom": [1.48, 0.86, 7.5], "bonds_of_the_Hf_that_was_there_in_r2scan": "O at 1.96, O at 1.97, O at 1.99, O at 2.07, O at 2.34, O at 2.56 Å", "the_host_cells_atoms_by_number_of_bonds_in_r2scan": {"Hf": {"5": 3, "6": 9, "7": 6}, "O": {"2": 35, "3": 35, "4": 2}, "Si": {"4": 18}}, "structure_before_relaxing_made_from_the_r2scan_host": {"lattice_angstrom": [[11.518, -0.113, 0.34], [-0.113, 11.461, 0.199], [0.34, 0.199, 11.289]], "positions_angstrom": {"Hf1": [7.66, 9.2, 2.18], "Hf2": [6.88, 6.23, 3.73], "Hf3": [9.66, 10.24, 7.6], "Hf4": [7.88, 3.55, 4.8], "Hf5": [10.28, 5.76, 9.98], "Hf6": [1.87, 8.16, 2.47], "Hf7": [10.61, 1.58, 5.61], "Hf8": [9.3, 8.92, 10.45], "Hf9": [7.27, 6.75, 11.38], "Hf10": [7.3, 0.22, 5.04], "Hf11": [2.53, 3.62, 5.85], "Hf12": [1.2, 1.51, 1.29], "Hf13": [2.42, 6.29, 8.42], "Hf14": [11.29, 7.45, 7.28], "Hf15": [5.84, 5.38, 6.86], "Hf16": [9.59, 0.59, 2.69], "Hf17": [4.98, 1.98, 6.75], "O18": [6.54, 9.59, 6.0], "O19": [5.34, 0.03, 6.17], "O20": [5.98, 5.49, 8.83], "O21": [7.21, 1.67, 10.68], "O22": [5.86, 9.75, 2.57], "O23": [10.62, 7.07, 11.47], "O24": [10.53, 7.1, 2.91], "O25": [0.44, 6.56, 8.76], "O26": [6.72, 6.99, 5.91], "O27": [11.37, 9.42, 6.47], "O28": [9.76, 3.47, 5.84], "O29": [6.53, 2.09, 5.36], "O30": [7.47, 4.14, 2.76], "O31": [2.27, 10.68, 8.38], "O32": [4.5, 3.94, 6.6], "O33": [4.78, 9.69, 8.24], "O34": [9.92, 5.5, 7.9], "O35": [4.1, 11.14, 3.84], "O36": [10.92, 6.75, 5.5], "O37": [9.6, 9.0, 1.24], "O38": [0.94, 3.48, 1.36], "O39": [8.79, 10.44, 9.35], "O40": [4.07, 6.64, 6.83], "O41": [8.59, 7.06, 9.86], "O42": [3.47, 5.2, 9.66], "O43": [3.64, 10.18, 10.57], "O44": [4.86, 0.98, 9.79], "O45": [3.94, 9.11, 5.83], "O46": [4.98, 6.28, 3.23], "O47": [0.95, 9.36, 3.75], "O48": [2.9, 8.11, 9.14], "O49": [2.88, 7.24, 4.4], "O50": [5.47, 6.03, 11.29], "O51": [6.28, 4.71, 4.91], "O52": [9.72, 2.86, 8.24], "O53": [4.51, 0.02, 1.01], "O54": [0.67, 8.42, 0.95], "O55": [7.76, 8.18, 4.07], "O56": [0.88, 2.35, 5.79], "O57": [3.36, 9.27, 2.07], "O58": [7.47, 6.99, 1.95], "O59": [11.11, 0.34, 1.5], "O60": [1.78, 7.71, 6.72], "O61": [3.01, 4.6, 4.2], "O62": [3.63, 1.87, 4.95], "O63": [3.06, 2.02, 7.4], "O64": [8.87, 5.54, 4.36], "O65": [5.37, 3.51, 10.48], "O66": [1.83, 4.95, 7.04], "O67": [8.08, 4.77, 0.2], "O68": [8.18, 10.69, 3.71], "O69": [2.5, 6.3, 2.16], "O70": [0.56, 1.94, 8.87], "O71": [9.82, 1.42, 10.4], "O72": [8.67, 0.18, 6.36], "O73": [10.49, 8.63, 8.75], "O74": [10.81, 3.91, 10.33], "O75": [2.63, 1.03, 11.13], "O76": [8.84, 8.62, 6.59], "O77": [10.95, 2.26, 3.45], "O78": [10.83, 11.32, 4.65], "O79": [7.52, 8.84, 11.43], "O80": [8.19, 11.25, 1.25], "O81": [11.07, 0.33, 7.19], "O82": [8.67, 1.66, 4.22], "O83": [1.79, 11.28, 5.4], "O84": [9.98, 4.26, 1.9], "O85": [8.54, 2.22, 1.32], "O86": [6.26, 2.34, 8.23], "O87": [11.47, 4.84, 3.86], "O88": [7.74, 4.32, 6.9], "O89": [2.12, 1.01, 2.9], "Si90": [3.19, 7.68, 5.93], "Si91": [7.57, 8.34, 5.68], "Si92": [10.4, 6.05, 4.17], "Si93": [11.27, 3.71, 2.73], "Si94": [9.3, 4.13, 7.3], "Si95": [10.69, 7.78, 1.45], "Si96": [8.47, 3.89, 1.51], "Si97": [5.95, 2.17, 9.79], "Si98": [3.33, 9.64, 9.08], "Si99": [4.42, 10.41, 2.42], "Si100": [5.05, 9.92, 6.68], "Si101": [5.02, 5.05, 10.07], "Si102": [3.41, 5.94, 3.43], "Si103": [0.46, 10.37, 4.87], "Si104": [4.0, 0.22, 10.91], "Si105": [8.57, 1.3, 11.39], "Si106": [2.99, 0.63, 4.18], "Si107": [10.66, 2.5, 9.55], "V108": [1.48, 0.86, 7.5]}}, "gap_in_hse06_ev": 6.04, "gap_in_r2scan_ev": 4.88, "levels": [{"charges": "+1/0", "above_valence_edge_in_hse06_ev": 2.17, "below_conduction_edge_in_hse06_ev": 3.87, "above_valence_edge_in_r2scan_ev": 1.8}, {"charges": "0/−1", "above_valence_edge_in_hse06_ev": 3.33, "below_conduction_edge_in_hse06_ev": 2.71, "above_valence_edge_in_r2scan_ev": 2.89}, {"charges": "−1/−2", "above_valence_edge_in_hse06_ev": 5.53, "below_conduction_edge_in_hse06_ev": 0.5, "above_valence_edge_in_r2scan_ev": 4.75}], "vertical_levels": [{"from_charge": "+1", "to_charge": "0", "above_valence_edge_in_hse06_ev": 3.77, "below_conduction_edge_in_hse06_ev": 2.26}, {"from_charge": "0", "to_charge": "+1", "above_valence_edge_in_hse06_ev": 0.77, "below_conduction_edge_in_hse06_ev": 5.27}, {"from_charge": "0", "to_charge": "−1", "above_valence_edge_in_hse06_ev": 4.74, "below_conduction_edge_in_hse06_ev": 1.3}, {"from_charge": "−1", "to_charge": "0", "above_valence_edge_in_hse06_ev": 1.98, "below_conduction_edge_in_hse06_ev": 4.06}, {"from_charge": "−2", "to_charge": "−1", "above_valence_edge_in_hse06_ev": 4.1, "below_conduction_edge_in_hse06_ev": 1.94}], "u_by_charge_in_hse06_ev": {"0": 1.16, "−1": 2.2}, "states_in_hse06": [{"charge": "+1", "unpaired_electrons": 0, "lowest_of_the_charges_tried_at_fermi_levels": "below 2.17 eV", "formation_energy_in_r2scan_ev": 2.02, "correction_included_in_hse06_ev": 0.01, "bonds_of_the_added_V": "O at 1.62, O at 1.74, O at 1.75, O at 1.77 Å", "unpaired_electrons_tried_in_either_method": [0], "starts": {"HSE06": 1, "r²SCAN": 7}, "largest_force_ev_per_angstrom": 0.025, "relaxed_positions_of_atoms_that_moved_over_0.15_angstrom": {"Hf3": [9.85, 10.24, 7.61], "Hf7": [10.75, 1.66, 5.52], "Hf10": [7.43, 0.2, 5.15], "Hf11": [2.53, 3.69, 5.67], "O18": [6.6, 9.55, 6.2], "O26": [6.82, 6.93, 6.02], "O31": [1.96, 10.7, 8.68], "O32": [4.42, 3.82, 6.68], "O33": [4.54, 9.85, 8.2], "O35": [4.27, 11.35, 3.79], "O39": [8.99, 10.47, 9.35], "O47": [0.77, 9.23, 3.7], "O52": [9.86, 2.79, 8.17], "O56": [0.89, 2.61, 5.38], "O57": [3.27, 9.51, 2.17], "O61": [3.09, 4.64, 4.06], "O62": [3.6, 1.85, 5.1], "O63": [2.66, 1.62, 7.44], "O69": [2.61, 6.4, 2.06], "O70": [0.56, 1.84, 9.1], "O72": [8.91, 0.22, 6.39], "O81": [11.52, 0.4, 7.27], "O83": [1.92, 11.12, 5.16], "O89": [2.25, 1.2, 2.88], "V108": [1.39, 0.77, 7.99]}}, {"charge": "0", "unpaired_electrons": 1, "carriers": "on or beside the defect", "lowest_of_the_charges_tried_at_fermi_levels": "above 2.17 eV and below 3.33 eV", "formation_energy_in_r2scan_ev": 3.82, "bonds_of_the_added_V": "O at 1.73, O at 1.80, O at 1.81, O at 1.90 Å", "atoms_with_most_spin": [{"atom": "V108", "spin": 0.95}], "unpaired_electrons_tried_in_either_method": [1], "starts": {"HSE06": 1, "r²SCAN": 8}, "largest_force_ev_per_angstrom": 0.027, "relaxed_positions_of_atoms_that_moved_over_0.15_angstrom": {"Hf3": [9.83, 10.29, 7.63], "O18": [6.6, 9.56, 6.14], "O31": [2.11, 10.72, 8.45], "O33": [4.65, 9.77, 8.23], "O35": [4.22, 11.26, 3.78], "O39": [8.95, 10.48, 9.36], "O47": [0.82, 9.26, 3.69], "O56": [0.87, 2.56, 5.47], "O63": [2.86, 1.8, 7.41], "O72": [8.84, 0.2, 6.39], "O81": [11.37, 0.39, 7.24], "O83": [1.88, 11.18, 5.19], "O89": [2.23, 1.15, 2.84], "V108": [1.48, 0.84, 7.82]}}, {"charge": "−1", "unpaired_electrons": 2, "carriers": "on or beside the defect", "lowest_of_the_charges_tried_at_fermi_levels": "above 3.33 eV and below 5.53 eV", "formation_energy_in_r2scan_ev": 6.71, "correction_included_in_hse06_ev": 0.32, "bonds_of_the_added_V": "O at 1.86, O at 1.88, O at 1.89, O at 2.04 Å", "atoms_with_most_spin": [{"atom": "V108", "spin": 1.83}], "unpaired_electrons_tried_in_either_method": [0, 2], "starts": {"HSE06": 1, "r²SCAN": 14}, "largest_force_ev_per_angstrom": 0.027, "relaxed_positions_of_atoms_that_moved_over_0.15_angstrom": {"Hf3": [9.83, 10.32, 7.62], "O35": [4.21, 11.25, 3.78], "O39": [8.96, 10.5, 9.38], "O47": [0.81, 9.27, 3.69], "O56": [0.86, 2.58, 5.4], "O63": [2.93, 1.93, 7.33], "O81": [11.27, 0.43, 7.21], "O83": [1.86, 11.21, 5.16], "O89": [2.23, 1.14, 2.79], "V108": [1.51, 0.85, 7.85]}}, {"charge": "−2", "unpaired_electrons": 3, "carriers": "on or beside the defect", "lowest_of_the_charges_tried_at_fermi_levels": "above 5.53 eV", "formation_energy_in_r2scan_ev": 11.46, "correction_included_in_hse06_ev": 1.03, "bonds_of_the_added_V": "O at 1.98, O at 2.03, O at 2.04, O at 2.16 Å", "atoms_with_most_spin": [{"atom": "V108", "spin": 2.7}], "other_minima": [{"uncorrected_energy_over_this_in_hse06_ev": 0.19, "unpaired_electrons": 1, "carriers": "some trapped elsewhere in the film"}], "unpaired_electrons_tried_in_either_method": [1, 3], "starts": {"HSE06": 2, "r²SCAN": 15}, "largest_force_ev_per_angstrom": 0.049, "relaxed_positions_of_atoms_that_moved_over_0.15_angstrom": {"O31": [2.52, 10.65, 8.29], "O33": [4.95, 9.53, 8.24], "O39": [8.93, 10.51, 9.41], "O43": [3.79, 10.13, 10.55], "O47": [0.79, 9.25, 3.7], "O52": [9.51, 3.05, 8.45], "O56": [0.89, 2.58, 5.36], "O67": [7.94, 4.75, 0.26], "O70": [0.5, 2.18, 8.78], "O72": [8.53, 0.03, 6.45], "O77": [10.89, 2.25, 3.31], "O83": [1.81, 11.21, 5.14], "O89": [2.24, 1.14, 2.78], "V108": [1.46, 0.8, 7.74]}}]}